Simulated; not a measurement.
{"formula": "Mg5MnAg6", "space_group": "Immm", "property": "Bader charges", "method": {"name": "r²SCAN, with Bader's analysis of the density", "program": "our DFT code", "known_error": "In our tests on over 100 crystals, our DFT code's and VASP's mean charges of an element differed by 0.01 e in the median, and by about 0.3 e at most, in perchlorates, where our DFT code's match a calculation with all the electrons."}, "notes": ["Sites are numbered by element in the order of the structure's list, and are given only where an element's atoms differ by 0.05 e or more.", "A Bader charge is not an oxidation state: in a salt it's usually smaller, and in an alloy it also counts how the atoms share the space.", "Our own script averages the atoms' charges, and gives any maximum of the density on a bond between two like atoms of a non-metal or metalloid to those atoms.", "Electrons between the atoms, as in an electride, count as an atom's unless the density has a maximum there.", "The remaining notes are on the crystal's structure and ground state.", "r²SCAN can give a metal moments that are too large, or that the real one lacks, and can choose the wrong order."], "values": {"mean_charges_e": {"Mg": 1.56, "Mn": 0.61, "Ag": -1.4}, "charges_of_unlike_sites_e": {"Ag1": -1.31, "Ag2": -1.45}, "mean_basin_volumes_Å3": {"Mg": 6.2, "Mn": 14.5, "Ag": 28.0}}, "structure": {"cell": {"a": 4.65, "b": 6.563, "c": 13.988}, "sites": [["Mg", "2a", 0, 0, 0], ["Mg", "4i", 0, 0, 0.3332], ["Mg", "4j", 0.5, 0, 0.1664], ["Mn", "2d", 0.5, 0, 0.5], ["Ag", "4h", 0, 0.2441, 0.5], ["Ag", "8l", 0, 0.2529, 0.1648]], "relaxed_in": "r²SCAN", "starting_structure": "a calculated one from the Alexandria database"}, "ground_state": {"method": "r²SCAN", "program": "our DFT code", "energy_above_hull_meV_per_atom": 22, "magnetic_order": "antiferromagnetic"}, "run_times": {"this_property": ["Our DFT code, r²SCAN single point with Bader charges (24 atoms, 216 k-points, spin-polarised): 56 s on 16 vCPUs (AMD EPYC)."]}}